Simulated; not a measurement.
{"formula": "YScGa", "space_group": "P-62m", "property": "a calculation that gave no result", "of": {"calculation": "magnetocrystalline anisotropy", "settings": {"functional": "r2SCAN", "self-consistent": false}}, "method": {"name": "magnetocrystalline anisotropy, for the crystal as relaxed in r²SCAN", "program": "dft"}, "notes": ["The remaining notes are on the crystal's structure and ground state.", "r²SCAN can give a metal moments that are too large, or that the real one lacks, and can choose the wrong order."], "structure": {"cell": {"a": 7.718, "c": 4.173}, "sites": [["Y", "3f", 0.4062, 0, 0], ["Sc", "3g", 0.7478, 0, 0.5], ["Ga", "1a", 0, 0, 0], ["Ga", "2d", "1/3", "2/3", 0.5]], "relaxed_in": "r²SCAN", "starting_structure": "a calculated one from the Alexandria database"}, "ground_state": {"method": "r²SCAN", "program": "dft", "energy_above_hull_meV_per_atom": 0, "magnetic_order": "ferromagnetic"}, "notes_on_the_results": {"notes": ["The anisotropy is not settled, since the spins' response to spin–orbit coupling could not be solved."]}, "run_times": {"this_calculation": ["r²SCAN single point with force-theorem magnetic anisotropy, stopped by an error (9 atoms, 225 k-points, spin-polarised): 37 s on 16 vCPUs (AMD EPYC)."]}}